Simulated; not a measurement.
{"film": "amorphous In₂O₃", "defect": "a proton", "series": "Protons in whole cells of amorphous In–Ga–Zn oxides, from film to film", "method": "Plane-wave PAW DFT in our DFT code, at the one k-point (¼, ¼, ¼) and at the film's own fixed lattice. r²SCAN found the structures, with the middle of a smooth cutoff at 330 eV in the searches and then at 540 eV. HSE06, DD-PBE0 and HISS are single points at those structures, at 510 eV. DD-PBE0 has 1/ε∞ = 0.243 of exact exchange, by the film's calculated ε∞, and HISS is a double range-separated hybrid. An even number of electrons was relaxed without spin, and then tested for a lower magnetic state in r²SCAN, but not in the hybrids. \"HSE06, relaxed\" has each structure converged again in HSE06. The search alone was at the k-point (½, ½, ½). A site is named by the metals about its O in the perfect film. The proton was relaxed from three starts on every O, and from more on the lower ones, with no anneal of the film. The hydride was relaxed in holes throughout the cell, and again about the lowest. A minimum or a hop wasn't kept if its atoms that move over 0.5 Å are 20 or more, and form a chain across the cell, and so join their own images. A glass can relax for good when it's disturbed. So at low or limiting minima the defect was undone and the film relaxed, and any gain of over 0.05 eV was added back there, and at each minimum that is nearer to that film than to the first. That test can miss a gain, so a low site may still owe some of its depth to one. It can also find a gain that a form hadn't taken, which puts that form too high. At −1, H was also searched throughout the cell as a hydroxyl beside two electrons that metals trap, mostly by drawing two metals together as the O between them made way. That search was at (¼, ¼, ¼), and passed over any form whose undoing left the glass itself lower. Each such form has its own correction for images. It had no hops, so how fast it arises is unknown. The table's energies are r²SCAN single points at 540 eV on the search's structures. An O's lowest minimum may also be one that the search for hops came upon, and the low sites were searched hardest. The cell's lowest were relaxed again at 540 eV. A linear fit of ours, of the hybrids' energies to interatomic distances, then picked any further minima of charge +1 that a hybrid might put under the lowest, and up to three of those were converged too. One was passed over if it lay in another relaxed film, or if its own or a neighbour's undoing showed a gain in r²SCAN, or by that fit one of over half its depth in a hybrid. No value is the fit's. A formation energy has the Fermi level at the same method's conduction edge, with the atoms at rest, counts O from ½O₂ and H from ½H₂, and has Kumagai and Oba's correction for a charge's images, as the mean over the cell's converged structures at that charge. The level is the Fermi level at which the lowest forms that were found at the two charges tie, wherever they lie in the cell. It's counted from that edge, so one in the gap is negative. Lengths, charges and harmonic wavenumbers are r²SCAN's. In, Ga and Zn count as bonded to O within 2.65, 2.35 and 2.5 Å, and to H within 2.45, 2.2 and 2.25. A bond to O is broken or made if it passes that by 0.15 Å on both sides.", "film's_making": "The film is modelled by 7 cubic, periodic and stoichiometric cells of 180 atoms, with no surface and no hydrogen of their own. A learned potential cooled each from a melt, at 30 K/ps from 1,900 to 700 K, at no pressure. Most compositions were cooled more slowly, but those like this one then tend to crystallise. 5 more of this film's cells were dropped for beginning to crystallise. r²SCAN relaxed the cells to zero pressure, though a cube keeps a shear stress of about 1 GPa, and aged them: it put a vacancy (neutral, and +2) or a proton at each O, or a hydride beside each metal atom, relaxed, undid that and relaxed again, and kept any form that was over 0.04 eV lower with no O–O or metal–metal bond. A wider search can still find lower ones. A sputtered or ALD film isn't made so, and its structure may differ.", "known_errors": "In six cells of different compositions, r²SCAN's search for the proton went on with more starts at every O and about 70% more hops, which lowered the lowest site in one, by 0.06 eV. An anneal by a learned potential, of 32 ps at up to 900 K, then led to a deeper site in two, by 0.12 and 0.18 eV (9 and 15% of the long-range barrier), or in all six, by up to 0.5, if changes that span the cell count. None of those cells was of lowered density. Some of a site's depth in a hybrid may be a gain of the film's that r²SCAN lacks. The remaining tests were of defects at single sites in such films. Forms in five compositions were relaxed again in cells eight times as large, in r²SCAN at the lower cutoff and with no new search. Some bare vacancies then gave their electrons to the band, and fell by 0.4 to 1.5 eV (30% of r²SCAN's gap or more), so the small cell can hold forms that a film wouldn't. They were all three neutral ones whose filled level lay within 0.3 eV of the conduction edge, three of 13 from there to 0.7, and seven of nine at +1 within 0.6, but none of 13 deeper forms. With electrons kept at the defect, 39 levels moved by 0.05 eV (root mean square; 4% of that gap), and 81 formation energies by 0.06, but 20 others, in which more than five atoms move over 0.5 Å, by 0.18 (15%). At the same structures, 16 r²SCAN levels differed in VASP by 0.04 eV, and 40 formation energies by 0.07 (root mean squares; 3 and 5% of the gap). From each method's conduction edge, 29 levels lay on average 0.57 eV higher in r²SCAN than in the RPA with G₀W₀'s edge, and 0.40 higher in HSE06 (19 and 14% of G₀W₀'s gap). DD-PBE0's and HISS's differed from the RPA's by 2 and 5% of it (root mean squares), though their gaps are 17% wider. Those tests were made before the hydroxyl was searched at −1. With about twice the starts its energy stayed within 0.05 eV at 17 of 24 sites, fell at six, by up to 0.3 eV (about 25% of r²SCAN's gap), and rose at one, by 0.4. A site then also starts from the whole cell's other minima, which lowered about one in eight, by a median of 0.3 eV and up to 1.2. Others may be missed by as much. In cells eight times as large, 20 forms with two electrons trapped beside one H were relaxed again too. Five of the nine whose filled level lay over r²SCAN's conduction edge or within 0.3 eV of it gave them to the band, but none of 11 deeper ones. With their electrons kept, their levels moved by 0.05 eV (root mean square; 3% of r²SCAN's gap). With the hydroxyl, 13 r²SCAN levels differed in VASP by 0.02 eV (2% of the gap), and 11 lay on average 0.57 eV over the RPA's, HSE06's 0.36 over, DD-PBE0's 0.04 under and HISS's 0.06 over (19, 12, 1 and 2% of G₀W₀'s gap). The correction for images puts its whole charge at the H, which by a model of two point charges lowers its level by about 0.02 eV.", "lab_check": "We found no measured thermodynamic level or formation energy of this defect in an amorphous film, so those and their trends with composition are unchecked. r²SCAN and HSE06 make H a shallow donor in crystalline ZnO, In₂O₃ and β-Ga₂O₃, as H or muonium is observed to be, while DD-PBE0 and HISS put its (+1/−1) level 0.3 eV under β-Ga₂O₃'s conduction edge. In dense amorphous InGaZnO₄ each method makes the lowest H⁺ stabler than the lowest H⁻ up to the conduction edge, in all eight cells, and in HSE06 no neutral atom was stable at any of 58 sites, as measured carriers and muons imply. A hydroxyl beside two trapped electrons, which was searched after that check, is stabler than the cell's lowest H⁺ at the edge in one of them in DD-PBE0 and HISS, and in none in r²SCAN or HSE06. With no bar set, H⁻'s filled level there (at the 50 or so sites where it stood out from the valence band) was on average 27% shallower in HSE06 than a measured state that grows with H but may be OH's, and 3 to 6% deeper in HISS and DD-PBE0. Five of hydrogen's harmonic wavenumbers in crystalline ZnO and In₂O₃ were 5.3% from measured ones in r²SCAN (root mean square, with the stretches' anharmonicity taken out), which just misses our bar of 5%. HSE06's gap of amorphous InGaZnO₄ is 21% under measured ones, and DD-PBE0's and HISS's are 8 to 9% over.", "cell": {"name": "cell 6", "atoms": "In72 O108", "side_Å": 13.45, "film's_density_g/cm³": 6.77, "defects_per_cm³": "4e+20"}, "cell's_gap_eV": {"r²SCAN": 0.92, "HSE06": 1.88, "DD-PBE0": 2.5, "HISS": 2.83, "HSE06, relaxed": 1.95}, "lowest_at_charge_+1": [{"site": "O 79 (In3)", "its_metals_in_the_perfect_film_(and_how_many_O_each_has)": "In at 2.06 Å (6 O), In at 2.08 Å (6 O), In at 2.17 Å (6 O)", "hydrogen_is": "a hydroxyl", "hydrogen": [{"nearest_O_Å": 1.03, "next_O_Å": 1.55, "between_those_O_Å": 2.58, "nearest_O's_metals": "In at 2.17 Å (6 O), In at 2.21 Å (6 O), In at 2.36 Å (6 O)", "Bader_charge_e": 0.63}], "H's_wavenumbers_cm⁻¹": [2476, 1261, 1154], "film's_change": {"furthest_move": "O by 0.49 Å"}, "formation_energy_eV": {"r²SCAN": -1.78, "HSE06": -1.61, "DD-PBE0": -1.34, "HISS": -1.18, "HSE06, relaxed": -1.61}}, {"site": "O 104 (In3)", "its_metals_in_the_perfect_film_(and_how_many_O_each_has)": "In at 2.06 Å (5 O), In at 2.10 Å (6 O), In at 2.12 Å (6 O)", "hydrogen_is": "a hydroxyl", "hydrogen": [{"nearest_O_Å": 0.987, "next_O_Å": 1.75, "between_those_O_Å": 2.55, "nearest_O's_metals": "In at 2.21 Å (6 O), In at 2.25 Å (6 O), In at 2.37 Å (6 O)", "Bader_charge_e": 0.61}], "H's_wavenumbers_cm⁻¹": [3326, 1134, 893], "film's_change": {"furthest_move": "O by 1.16 Å", "move_over_0.5_Å": "5 O and 3 In", "bonds_broken": "4 In–O", "bonds_made": "3 In–O"}, "formation_energy_eV": {"r²SCAN": -1.67, "HISS": -1.48}, "notes": ["The fit picked this site."]}], "lowest_H⁻_at_charge_−1,_from_171_starts": [{"hydrogen_is": "H on metal", "hydrogen": [{"nearest_O_Å": 2.657, "its_metals": "In at 1.87 Å (5 O), In at 1.98 Å (5 O)", "Bader_charge_e": -0.48}], "H's_wavenumbers_cm⁻¹": [1489, 848, 671], "film's_change": {"furthest_move": "O by 2.38 Å", "move_over_0.5_Å": "6 O and 1 In", "bonds_broken": "4 In–O", "bonds_made": "4 In–O"}, "formation_energy_eV": {"r²SCAN": 1.01, "HSE06": 0.91, "DD-PBE0": 0.63, "HISS": 0.47, "HSE06, relaxed": 0.87}}, {"hydrogen_is": "H on metal", "hydrogen": [{"nearest_O_Å": 2.632, "its_metals": "In at 1.92 Å (4 O), In at 2.00 Å (5 O)", "Bader_charge_e": -0.47}], "H's_wavenumbers_cm⁻¹": [1379, 647, 585], "film's_change": {"furthest_move": "O by 1.97 Å", "move_over_0.5_Å": "4 O", "bonds_broken": "3 In–O", "bonds_made": "3 In–O"}, "formation_energy_eV": {"r²SCAN": 1.17, "HSE06": 1.04, "DD-PBE0": 0.77, "HISS": 0.53, "HSE06, relaxed": 1.01}}], "methods_agree_on_its_sign": true, "lowest_hydroxyls_beside_two_trapped_electrons_at_charge_−1,_from_373_starts": [{"hydrogen_is": "a hydroxyl", "hydrogen": [{"nearest_O_Å": 1.029, "next_O_Å": 1.49, "between_those_O_Å": 2.51, "nearest_O's_metals": "In at 2.14 Å (5 O), In at 2.17 Å (5 O), In at 2.27 Å (6 O)", "Bader_charge_e": 0.63}], "trapped_electrons": {"of_the_highest_filled_level": "In with 4 O has 25% (and gains 0.74 e), In with 5 O has 10% (and gains 0.29 e)", "closest_of_those_metals": "In–In at 2.97 Å, against 3.34 in the perfect film"}, "H's_wavenumbers_cm⁻¹": [2457, 1263, 1099], "film's_change": {"furthest_move": "O by 1.53 Å", "move_over_0.5_Å": "5 O", "bonds_broken": "4 In–O", "bonds_made": "3 In–O"}, "formation_energy_eV": {"r²SCAN": 0.82, "HSE06": 0.55, "DD-PBE0": 0.28, "HISS": 0.2, "HSE06, relaxed": 0.52}, "notes": ["Here, in r²SCAN, the highest filled level lies over the conduction edge or within 0.3 eV of it, so in a larger cell the band may take its electrons.", "The film doesn't go back once this form is undone, but in r²SCAN stays 0.12 eV over where it began, which could hide a gain of its own."]}, {"hydrogen_is": "a hydroxyl", "hydrogen": [{"nearest_O_Å": 0.968, "next_O_Å": 2.2, "between_those_O_Å": 2.89, "nearest_O's_metals": "In at 2.08 Å (4 O), In at 2.31 Å (5 O)", "Bader_charge_e": 0.6}], "trapped_electrons": {"of_the_highest_filled_level": "In with 3 O has 18% (and gains 0.61 e), In with 4 O has 15% (and gains 0.50 e)", "closest_of_those_metals": "In–In at 2.77 Å, against 3.34 in the perfect film"}, "H's_wavenumbers_cm⁻¹": [3702, 742, 641], "film's_change": {"furthest_move": "O by 1.69 Å", "move_over_0.5_Å": "3 O and 1 In", "bonds_broken": "4 In–O", "bonds_made": "2 In–O"}, "formation_energy_eV": {"r²SCAN": 0.84, "HSE06": 0.76, "DD-PBE0": 0.47, "HISS": 0.63, "HSE06, relaxed": 0.73}}, {"hydrogen_is": "a hydroxyl", "hydrogen": [{"nearest_O_Å": 0.988, "next_O_Å": 1.75, "between_those_O_Å": 2.71, "nearest_O's_metals": "In at 2.21 Å (5 O), In at 2.30 Å (5 O), In at 2.37 Å (6 O)", "Bader_charge_e": 0.59}], "trapped_electrons": {"of_the_highest_filled_level": "In with 3 O has 21% (and gains 0.72 e), In with 5 O has 12% (and gains 0.34 e)", "closest_of_those_metals": "In–In at 3.00 Å, against 3.89 in the perfect film"}, "H's_wavenumbers_cm⁻¹": [3200, 1071, 825], "film's_change": {"furthest_move": "O by 2.00 Å", "move_over_0.5_Å": "4 O and 1 In", "bonds_broken": "5 In–O", "bonds_made": "4 In–O"}, "formation_energy_eV": {"r²SCAN": 0.93, "HSE06": 0.65, "DD-PBE0": 0.37, "HISS": 0.3, "HSE06, relaxed": 0.61}, "notes": ["The film doesn't go back once this form is undone, but in r²SCAN stays 0.52 eV over where it began, which could hide a gain of its own."]}], "methods_agree_on_that_one's_sign": true, "note_on_it": "In r²SCAN it rests on a shallow trap, whose electrons the band may take in a larger cell.", "notes": ["In the search, the defect was undone at 57 minima of charge +1, and the film gained under 0.05 eV at each.", "Of the minima that the fit picked, 1 was converged and kept."], "run_times": ["rough r²SCAN relaxations of a search, in our DFT code, 182 runs (180 to 181 atoms): 206 to 3,160 s each on 4 vCPUs (AMD EPYC, Intel Xeon).", "r²SCAN single points at the search's sites, with the search for lower states, in our DFT code, 5 runs (181 atoms): 54 to 108 s each on one H200.", "r²SCAN single points at the search's sites, with the search for lower states, in our DFT code (181 atoms): 14 s on one H100.", "r²SCAN relaxation and single point, in our DFT code, 10 runs (180 to 181 atoms): 12 to 19 s each on one H200.", "single points in HSE06, DD-PBE0, HISS, with the search for lower states, in our DFT code, 21 runs (180 to 181 atoms): 37 to 61 s each on one H200.", "HSE06 relaxation and single point, in our DFT code, 10 runs (180 to 181 atoms): 21 to 29 s each on one H200.", "rough r²SCAN relaxations of a search, in our DFT code (180 atoms): 38 s on 8 vCPUs (AMD EPYC).", "single points in r²SCAN, HSE06, DD-PBE0, HISS, with the search for lower states, in our DFT code (180 atoms): 143 s on one H200.", "single points in HSE06, with the search for lower states, in our DFT code (180 atoms): 47 s on one H200.", "the whole cell's rough r²SCAN force constants, by finite differences, in our DFT code, 18 runs (181 atoms): 145 to 211 s each on one H200.", "r²SCAN saddle search and single point, in our DFT code, 11 runs (181 atoms): 13 to 23 s each on one H200.", "HSE06 saddle search and single point, in our DFT code, 11 runs (181 atoms): 29 to 89 s each on one H200.", "the molecule H₂ in each method, in our DFT code (2 atoms): 69 s on one H200.", "r²SCAN saddle search and single point, in our DFT code, 10 runs (181 atoms): 265 to 600 s each on 8 vCPUs (AMD EPYC, Intel Xeon).", "single points in HSE06, DD-PBE0, HISS, with the search for lower states, in our DFT code, 14 runs (181 atoms): 39 to 72 s each on one H100.", "HSE06 saddle search and single point, in our DFT code, 9 runs (181 atoms): 31 to 71 s each on one H100.", "the whole cell's rough r²SCAN force constants, by finite differences, in our DFT code, 11 runs (181 atoms): 150 to 204 s each on one H100.", "r²SCAN relaxation and single point, in our DFT code, 7 runs (180 to 181 atoms): 205 to 694 s each on 8 vCPUs (AMD EPYC, Intel Xeon).", "HSE06 relaxation and single point, in our DFT code, 4 runs (181 atoms): 23 to 33 s each on one H100.", "r²SCAN force constants by finite differences, in our DFT code, 9 runs (181 atoms): 13 to 19 s each on one H200.", "r²SCAN force constants by finite differences, in our DFT code, 4 runs (181 atoms): 420 to 863 s each on 8 vCPUs (AMD EPYC, Intel Xeon)."]}